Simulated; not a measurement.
{"formula": "MgV2O6", "space_group": "C2/m", "property": "barrier to an ion's migration", "of": {"ion": "Mg", "charge": 2, "mechanism": "vacancy", "path": "the easiest"}, "method": {"name": "r²SCAN in a supercell, on paths from nudged elastic bands in the learned potential PET-MAD", "program": "The DFT code, with UPET 0.3.1 and ASE 3.30 for the paths", "known_error": "For doubly charged ions in crystals without moments we have compared only four barriers with measurements, which plain r²SCAN missed by 0.1 to 0.3 eV, three of them too low."}, "notes": ["The barrier is the least energy, above the lowest form of one isolated vacancy, at which the hops that were found join into an endless path. The energy to make the vacancy, its binding to other defects, and zero-point motion are left out.", "The supercell has 72 atoms and repeats every 9.3 Å, with the crystal's lattice held. The vacancy is made by removing Mg²⁺, against a uniform background charge, so no polaron goes with it.", "The potential's own values and the size corrections come from structures that the learned potential PET-MAD relaxed and DFT didn't. The potential was trained on r²SCAN, and has no notion of charge.", "Each energy has its own size correction, for the strain between the defect and its periodic copies, which the potential finds in a cell of 288 atoms. By a sum over point charges, the charge's interaction with its copies makes the barrier too high by about 0.6 eV divided by the static permittivity, which wasn't calculated.", "The search follows a limited number of forms and hops, and can miss a lower path.", "Fixed settings of the search for hops, unless a run says otherwise: BFGS relaxes the defect's forms to 0.015 eV/Å or for 150 steps, whichever comes first. A band starts with 5 to 9 images between its ends, and has springs of 1 eV/Å² and the improved tangent. FIRE moves it to 0.3 eV/Å or for 25 steps, and then, with its top image climbing and looser limits for the others, to 0.04 eV/Å or for 80 steps. A band that passes a resting place is split there. A top image that hasn't settled is then moved on its own, by BFGS. A hop is given up if its ends relax to other places, if over 0.12 eV/Å is left on its top image, or if an atom jumps over 2.2 Å between images. In a larger cell BFGS relaxes each form and saddle to 0.01 eV/Å or for 110 steps, with a saddle kept from moving along its band. Any band still running 120 minutes into the search is stopped, and so is any relaxation at 180 minutes.", "Fixed settings of DFT's correction of a hop: it takes up to 10 quasi-Newton steps, which start from the potential's force constants and move no atom over 0.2 Å. They end once the next is predicted to change the energy by under 0.02 eV, or 0.06 after the last that is allowed, and that change is added. A saddle whose first forces reach 0.15 eV/Å (rms) is also tested by a step off it, if any step is left.", "The remaining notes are on the crystal's structure and ground state.", "A real form can lie above another if it is made at high pressure or temperature. DFT can also misrank two forms, as r²SCAN puts rutile above anatase, and hcp Co above bcc.", "In our tests on thirteen oxides of pentavalent V, the gap in r²SCAN was from 13% narrower than the measured one to 30% wider, and more often wider."], "caution": "The crystal's structure or ground state is in some doubt; see the notes after the results.", "structure": {"cell": {"a": 9.326, "b": 3.44, "c": 6.784, "beta": 111.57}, "sites": [["Mg", "2a", 0, 0, 0], ["V", "4i", 0.1952, 0, 0.6596], ["O", "4i", 0.0417, 0, 0.7267], ["O", "4i", 0.3085, 0, 0.4364], ["O", "4i", 0.3489, 0, 0.8854]], "relaxed_in": "r²SCAN", "starting_structure": "a measured one from the Crystallography Open Database"}, "values": {"barrier_eV": 1.06, "path_crosses_the_crystal": "along b", "hops_calculated_in_DFT": [{"between": "two Mg sites", "length_Å": 3.44, "direction": "along b", "saddle_above_the_lowest_form_eV": 1.06}], "neighbours_of_the_moving_ion": {"at_the_limiting_saddle": "3 O at 1.86 to 1.95 Å", "nearest_other_atom_there": "O at 2.39 Å", "nearest_O_there_had_they_not_moved": "1.44 to 1.99 Å", "nearest_O_when_it_is_on_its_lattice_site": "6 at 2.03 to 2.18 Å"}, "size_correction_in_the_barrier_eV": -0.11, "by_the_learned_potential_alone": {"barrier_eV": 0.94, "energies_along_the_limiting_hop_without_size_correction_eV": [0.0, 0.23, 0.69, 1.04, 0.88, 1.04, 0.68, 0.23, 0.0], "limiting_hop_bows_by_Å": 0.9}}, "ground_state": {"method": "r²SCAN", "program": "dft", "energy_above_hull_meV_per_atom": 13, "magnetic_order": "none"}, "notes_on_the_results": {"notes": ["In the potential, and before any correction for the cell's size, the limiting hop has a resting place on the way, 0.16 eV below the saddle.", "On the potential's vacancy and saddle, r²SCAN found forces of 0.11 eV/Å (rms). Relaxing them in r²SCAN moved atoms by up to 0.06 Å. That took 1 step for the vacancy and 1 step for the saddle.", "By the potential alone, on structures that it relaxed and with its size corrections, joining hops into one network in the ab plane takes 1.4 eV more than its own easiest path.", "No barrier is given for all three directions, since Mg's sites don't join up in all three directions by hops of up to 6.3 Å, the longest that the search follows.", "In the supercell the potential has 1.04 eV for the saddle that limits its own easiest path, and on the same structures, with no atom moved, a second potential, PET-OMat, has 1.03 eV.", "The remaining notes are on the crystal's structure and ground state.", "The crystal lies 13 meV per atom above another structure of this formula, one built by analogy with a form of NiV₂O₆, in space group C2/c."]}, "run_times": {"this_property": ["The learned potential PET-MAD, relaxations and nudged elastic bands for a vacancy's hops (71 atoms, at least 2 paths, minima and saddles relaxed again with 287 atoms): 4.9 min on 16 vCPUs (Intel Xeon).", "The learned potential PET-MAD, finite-difference Hessian to precondition DFT's steps, 2 runs (71 atoms): 43 to 44 s each on 4 vCPUs (Intel Xeon).", "r²SCAN single point, 4 runs (71 atoms, 1 k-point, charged cell): 32 s each on 4 vCPUs (AMD EPYC), summing to 2.1 min.", "Together these used 92 vCPU-minutes."]}}